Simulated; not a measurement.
{"molecule": "Zr(NH2)", "what": "The cross section and rate for the ionisation of amidozirconium by electrons, with its polarisability, in the gas", "formula": "H2NZr", "ligands": {"NH2": "amido"}, "about": "Each species is calculated as one molecule in vacuum, in its lowest form found. Molecules are chosen to fill series, and some have never been made.", "series": ["The ions of M(NH2), in the gas", "The ions of ZrX, in the gas", "The ions of ZrFₙ(NH2), in the gas", "The ions of ZrClₙ(NH2), in the gas", "The ions of Zr(NH2)ₙ, in the gas", "The ions of Zr(NH2)(NMe2)ₙ, in the gas"], "method": {"structure": "The lowest form found of the neutral, a doublet, from starts that the learned potential OrbMol-v2 proposed. It was relaxed in ωB97X-D3(BJ), in PySCF.", "cross_section": "The binary-encounter-Bethe (BEB) model of Kim and Rudd (Phys. Rev. A 50, 3954), a formula with no fitted constant, on the binding and kinetic energies of Hartree–Fock orbitals from PySCF 2.15.1. Those are in def2-TZVP. The level with the largest share (83%) of the orbital that ωB97X-D3(BJ)'s ion lacks is moved to ωB97M-V's vertical ionisation energy, as is any that lies above that, and the others keep Hartree–Fock's energies, which are often too deep. The rates depend strongly on those levels, so they're rougher than the peak. It's the total over all the ions that a collision gives, but leaves out excitation followed by autoionisation. Orbitals of like energies are listed together. Atoms beyond Ne have that basis uncontracted, and SBKJC core potentials, after Huo and Kim (Chem. Phys. Lett. 319, 576). Ionisation from those cores is left out.", "on_G₀W₀'s_levels": "The same sum, on ωB97X-D3(BJ)'s orbitals in that basis, with their binding energies from PySCF's G₀W₀ (density-fitted, by analytic continuation), and with no level moved. Each estimates a band of the photoelectron spectrum, without spin–orbit coupling, though beyond about 20 eV a real band often breaks up into satellites. Levels that DFT puts deeper than 40 eV only keep DFT's energies, and are marked so. A level's make-up is Löwdin's, in the free atoms' orbitals. Each spin has levels of its own, which only roughly stand for the ion's multiplets.", "dipole_and_polarisability": "ωB97M-V without its VV10 term, in PySCF, with all electrons in x2c-TZVPPall and diffuse functions. The polarisability is the electronic part alone, from the dipole in small static fields."}, "checks_against_measurements": ["On 1 measured peak cross section of a transition metal's compound, BEB on Hartree–Fock's levels is off by 0.30 Å² (2.0%), but that is too few to judge. BEB on G₀W₀'s levels is off by 9.7%.", "The rates, and the cross sections away from the peak, aren't checked.", "On 23 measured first photoelectron bands of transition metals' compounds (mostly closed shells), G₀W₀ is off by a mean of 0.25 eV (2.6%) and at most 0.7 eV, which passes the limit of 5% that was set beforehand. Their deeper levels aren't checked.", "On 16 measured polarisabilities (of hydrides, halides, three metallocenes and OsO4), ωB97M-V is off by a mean of 0.31 Å³ (3.6%), which passes the limit of 6% that was set beforehand, as do its trends. It had no case like this one, so this counts as unchecked."], "doubts": ["Some of these results are doubtful; see the notes after them."], "vertical_ionisation_energy_eV": {"ωB97M-V": 6.08, "PBE0-D3(BJ)": 5.91, "r²SCAN-D4": 5.89, "B2GP-PLYP-D3(BJ)": 6.02, "CCSD(T)": 6.24}, "Hartree–Fock_orbitals_[binding_eV,kinetic_eV,electrons]": [[5.5, 7.3, 1, "moved to the ionisation energy"], [6.8, 17.0, 1], [9.0, 39.5, 1], [11.0, 36.4, 1], [11.4, 38.6, 1], [14.7, 44.2, 2], [17.7, 34.8, 2], [29.9, 50.8, 2], [39.9, 41.8, 2], [41.1, 40.4, 1], [42.2, 40.7, 3], [68.6, 27.7, 2], [422.8, 601.9, 2]], "BEB_cross_section_Å²": {"8 eV": 1.19, "10 eV": 2.48, "12 eV": 3.61, "15 eV": 4.99, "20 eV": 6.65, "30 eV": 8.28, "50 eV": 9.0, "70 eV": 8.8, "100 eV": 8.14, "200 eV": 6.12, "500 eV": 3.48, "1000 eV": 2.09}, "its_peak": {"eV": 52, "Å²": 9.0}, "BEB_rate_coefficient_for_Maxwellian_electrons_m³_per_s": {"kT = 2 eV": {"value": 2.7e-15, "with_the_methods'_highest_and_lowest_ionisation_energies": [2.5e-15, 3e-15]}, "kT = 3 eV": {"value": 1e-14, "with_the_methods'_highest_and_lowest_ionisation_energies": [9.9e-15, 1.1e-14]}, "kT = 5 eV": {"value": 3.6e-14, "with_the_methods'_highest_and_lowest_ionisation_energies": [3.4e-14, 3.7e-14]}, "kT = 10 eV": {"value": 1.1e-13, "with_the_methods'_highest_and_lowest_ionisation_energies": [1e-13, 1.1e-13]}}, "on_G₀W₀'s_levels": {"G₀W₀_levels_[binding_eV,kinetic_eV,electrons,make-up]": [[5.9, 11.0, 1, "85% Zr 5s"], [6.4, 13.9, 1, "79% Zr 5s"], [6.9, 38.5, 1, "97% Zr 4d"], [10.3, 38.8, 2, "85% N 2p"], [13.3, 45.3, 2, "68% N 2p"], [16.6, 35.8, 2, "64% N 2p, 31% H 1s"], [26.0, 51.6, 2, "60% N 2s, 29% H 1s"], [36.6, 41.5, 2, "100% Zr 4p"], [37.6, 40.8, 4, "98% Zr 4p"], [60.7, 27.9, 2, "99% Zr 4s", "DFT's"], [391.7, 601.4, 2, "100% N 1s", "DFT's"]], "BEB_cross_section_Å²": {"8 eV": 1.55, "10 eV": 3.07, "12 eV": 4.41, "15 eV": 6.0, "20 eV": 7.87, "30 eV": 9.64, "50 eV": 10.4, "70 eV": 10.1, "100 eV": 9.33, "200 eV": 6.95, "500 eV": 3.93, "1000 eV": 2.35}, "its_peak": {"eV": 51, "Å²": 10.4}, "BEB_rate_coefficient_for_Maxwellian_electrons_m³_per_s": {"kT = 2 eV": 3.4e-15, "kT = 3 eV": 1.3e-14, "kT = 5 eV": 4.3e-14, "kT = 10 eV": 1.3e-13}, "agreement": "Its first level, at 5.89 eV, is 3% below ωB97M-V's vertical ionisation energy without its spin–orbit shift. Its peak is 16% above that on Hartree–Fock's levels, and its rate at kT = 3 eV is 23% above theirs."}, "in_ωB97M-V": {"dipole_moment_D": 0.66, "mean_polarisability_Å³": 18.6}, "atoms_in_ωB97X-D3(BJ)_Å": "Zr 0.000 0.000 0.000; N -0.531 0.940 -1.666; H -0.225 0.695 -2.601; H -1.154 1.739 -1.706", "notes_on_the_results": {"doubts": ["The methods disagree on the spin of Zr(NH2): the quartet is lower in PBE0-D3(BJ) and r²SCAN-D4, by up to 0.06 eV. The relaxed Zr(NH2) is taken as the doublet in every method.", "In the reference determinant of B2GP-PLYP-D3(BJ), Zr(NH2) is a mixture of spins (⟨S²⟩ is 0.93, against 0.75 for a pure doublet), which makes B2GP-PLYP-D3(BJ) less sure."]}, "run_times": ["ωB97X-D3(BJ) relaxations of a neutral species, with its vibrations, and its single points in four functionals and with spin–orbit coupling, and its ions at that structure, its Hartree–Fock orbitals and its dipole in small fields, in PySCF (4 atoms): 429 s on 4 vCPUs (AMD EPYC).", "ωB97X-D3(BJ) single points of a neutral and its cation, with the neutral's Hartree–Fock orbitals and G0W0 levels, in PySCF (4 atoms): 37 s on 4 vCPUs (AMD EPYC)."]}